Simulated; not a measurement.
{"formula": "CdGeAs2", "space_group": "I-42d", "property": "the elastic constants, and the bulk, shear and Young's moduli, in a hybrid", "method": {"name": "small strains in a hybrid, starting from the crystal as relaxed in r²SCAN0", "program": "dft", "run_in": "r²SCAN0", "as_run": ["The DFT code strained the relaxed crystal in r²SCAN0. Its stresses aren't corrected for its coarse k-mesh, since r²SCAN's gap is so narrow that a strain may close it."], "in_general": "The crystal is strained slightly along each independent direction, in the hybrid that relaxed it and its own magnetic order. Each cell's atoms are relaxed on a coarse k-mesh, and r²SCAN's change of stress on a fine one corrects for that, except in a magnetic or correlated insulator, or where a strain nearly closes r²SCAN's gap. The moduli are Hill's means at 0 K. The DFT code relaxes the crystal and each strained cell's atoms, and gives the stresses. Our own scripts combine them and fit the constants."}, "caution": "Some of these results are doubtful; see the notes after them.", "values": {"bulk_modulus_in_GPa": 68, "shear_modulus_in_GPa": 35, "Young's_modulus_in_GPa": 90}, "structure": {"cell": {"a": 5.947, "c": 11.215}, "sites": [["Cd", "4a", 0, 0, 0], ["Ge", "4b", 0, 0, 0.5], ["As", "8d", 0.2804, 0.25, 0.125]], "relaxed_in": "r²SCAN0", "starting_structure": "a calculated one from the Materials Project"}, "notes_on_the_results": {"notes": ["The DFT code strained the relaxed crystal in r²SCAN0. Its stresses aren't corrected for its coarse k-mesh, since r²SCAN's gap is so narrow that a strain may close it.", "Elastic constants in GPa (atoms relaxed under strains of about 1%, x along a and y in the plane of a and b): C₁₁ = 103, C₁₂ = 50.2, C₁₃ = 53.3, C₃₃ = 90.9, C₄₄ = 47.7, C₆₆ = 44.5.", "A polycrystal, by Hill's mean: bulk modulus 67.7 GPa, shear modulus 35.1 GPa, Young's modulus 89.9 GPa, Poisson's ratio 0.28."]}, "run_times": {"this_calculation": ["r²SCAN0 relaxation in a fixed cell for the elastic constants, 5 runs (8 atoms, 75 k-points): from 2.0 min (2 steps) to 7.5 min (5 steps) on 16 vCPUs, summing to 29 min."]}}